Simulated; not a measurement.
{"formula": "SnB4S7", "space_group": "Pmn2_1", "property": "band gap", "method": {"name": "HSE06, without phonons or spin–orbit coupling, but for the values that name the coupling", "program": "dft", "known_error": "In our tests on 150 semiconductors to which it gave 1 to 4 eV, HSE06 missed the measured gap by 0.3 eV on average, and was up to about 1 eV too narrow in ionic ones."}, "notes": ["The change that spin–orbit coupling makes to the gap is from HSE06 made self-consistent with it.", "In our tests on 16 gaps under 4 eV, HSE06 with the coupling was 0.2 eV narrower than measured on average, and it can be 1 eV narrower in an ionic crystal.", "Coordinates of k are in the reciprocal axes of the conventional cell."], "values": {"band_gap_eV": 3.02, "gap_type": "indirect", "valence_top_at": "zone-boundary point k = (0, 0.5, 0)", "conduction_bottom_at": "zone-boundary point k = (0.5, 0.5, 0.5)", "least_direct_gap_eV": 3.16, "least_direct_gap_at": "zone-boundary point k = (0, 0.5, 0)", "band_gap_with_spin_orbit_eV": 2.96, "least_direct_gap_with_spin_orbit_eV": 3.14}, "structure": {"cell": {"a": 13.356, "b": 5.501, "c": 5.325}, "sites": [["Sn", "2a", 0, 0.1235, 0], ["B", "4b", 0.1255, 0.6625, 0.2737], ["B", "4b", 0.2485, 0.1706, 0.2945], ["S", "2a", 0, 0.811, 0.389], ["S", "4b", 0.1277, 0.3321, 0.3819], ["S", "4b", 0.1281, 0.7093, 0.9174], ["S", "4b", 0.2388, 0.8371, 0.4178]], "relaxed_in": "r²SCAN", "starting_structure": "a calculated one from the Alexandria database"}, "ground_state": {"method": "r²SCAN", "program": "dft", "energy_above_hull_meV_per_atom": 10, "band_gap_eV": 2.5, "band_gap_with_spin_orbit_eV": 2.45, "magnetic_order": "none"}, "run_times": {"this_property": ["HSE06 single point with band energies, 2 runs (24 atoms): 1.9 min (12 k-points, bands at 2 k-points) and 3.5 min (24 k-points, bands at 1 k-point) on 16 vCPUs (Intel Xeon).", "HSE06+SOC single point with band energies (24 atoms, 12 k-points, bands at 2 k-points): 3.8 min on 32 vCPUs (Intel Xeon).", "Together these used 3.4 vCPU-hours."]}}